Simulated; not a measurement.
{"formula": "YPtSn3", "space_group": "I4mm", "property": "relaxed structure and formation energy", "method": {"name": "r²SCAN", "program": "our DFT code", "known_error": "On alloys and other crystals with few anions or none in our tests, it missed measured formation enthalpies by 0.05 eV per atom and volumes by 1.5% on average. Its competing phases and elements may have used any of our builds. Put on one zero, their energies agreed within 0.13 meV per atom in nine of ten, but about one magnetic run in fifty ended in another state."}, "notes": ["The values with spin–orbit coupling rest on a further run, with no atom moved. All the others leave it out. In our tests on six compounds, our DFT code and VASP differed by 0.01 eV per atom on average in the coupling's effect on the formation energy.", "The hull is built from a list of measured and predicted phases of these elements, in the same method. Most of those were relaxed by a learned potential and then loosely by DFT, which in a few left the potential's cell as it was.", "In our tests the cohesive energies of 22 transition metals missed by 0.4 eV per atom on average, and a compound carries its elements' errors in proportion.", "The states at the Fermi level are averaged over about 0.1 eV.", "A label such as Sn1 counts that element's sites, in the structure's order.", "The formation energy is relative to hcp Y (ferromagnetic in r²SCAN, unlike the real metal; the moments lower that metal by about 40 meV per Y atom), fcc Pt and grey Sn.", "Our list of phases has no other structure of this formula, so none was compared.", "r²SCAN puts grey tin, the reference for Sn, about 0.1 eV per atom too far below white tin, the metal (against the real difference in Mehl et al., arXiv:2010.07168). So a metal's formation energy can be about 0.1 eV too high for each Sn atom, as our fit to measured intermetallics also finds, with a wide scatter. That changes its energy above the hull only where elemental Sn is a competing phase."], "caution": "Some of these results are doubtful; see the notes after them.", "structure": {"cell": {"a": 4.868, "c": 10.713}, "sites": [["Y", "2a", 0, 0, 0], ["Pt", "2a", 0, 0, 0.3096], ["Sn", "2a", 0, 0, 0.5496], ["Sn", "4b", 0, 0.5, 0.2174]], "relaxed_in": "r²SCAN", "before_relaxation": {"source": "a guess, made by putting other elements into a known structure and scaling its cell", "space_group": "I4mm", "cell": {"a": 4.844, "c": 10.468}, "sites": [["Y", "2a", 0, 0, 0], ["Pt", "2a", 0, 0, 0.3505], ["Sn", "2a", 0, 0, 0.6023], ["Sn", "4b", 0, 0.5, 0.2428]]}}, "values": {"formation_energy_eV_per_atom": -0.441, "energy_above_hull_meV_per_atom": 268, "cohesive_energy_eV_per_atom": 4.36, "band_gap_eV": 0.0, "states_at_fermi_level_per_eV_per_atom": 0.25, "unenhanced_sommerfeld_coefficient_mJ_per_K2_per_mol_of_atoms": 0.58, "density_g_per_cm3": 8.38, "volume_Å3_per_atom": 25.38, "magnetic_order": "none", "formation_energy_with_spin_orbit_eV_per_atom": -0.43, "band_gap_with_spin_orbit_eV": 0.0, "states_at_fermi_level_with_spin_orbit_per_eV_per_atom": 0.25, "dimensions_of_bonding": 3, "is_polar": true, "nearest_neighbours_Å": {"Pt–Sn": 2.57, "Y–Pt": 3.32}, "neighbours": {"Y": "5 Pt (1 at 3.32 and 4 at 4.00 Å) and 12 Sn (4 at 3.37, 4 at 3.48 and 4 at 3.88 Å)", "Pt": "5 Sn (1 at 2.57 and 4 at 2.63 Å) and 5 Y (1 at 3.32 and 4 at 4.00 Å)", "Sn1": "1 Pt at 2.57 Å, 4 Sn at 3.03 Å and 4 Y at 3.48 Å", "Sn2": "2 Pt at 2.63 Å (136° apart), 2 Sn at 3.03 Å and 4 Y (2 at 3.37 and 2 at 3.88 Å) [4 more Sn at 3.44 Å]"}, "lowest_mixture_of_other_formulas": [{"formula": "YPtSn", "space_group": "P-62m", "share_of_atoms": 0.6, "formation_energy_eV_per_atom": -1.183, "structure_is_by_analogy": true}, {"formula": "Sn", "share_of_atoms": 0.4}], "energy_above_that_mixture_meV_per_atom": 268}, "notes_on_the_results": {"notes": ["DFT reaches this structure both by itself and after a learned potential has taken the relaxation's first steps. No distortion of lower symmetry was looked for, except any that an order of spins or orbitals brings, so the crystal may be unstable against one.", "The crystal's relaxation moved far from the starting structure.", "No lower state came from starting with parallel or opposed spins."]}, "run_times": {"relaxation_and_ground_state": ["The learned potential PET-MAD, first guess at the structure, which DFT may not use (5 atoms): 16 s on 4 vCPUs (AMD EPYC).", "Our DFT code, r²SCAN single point, 10 runs: from 6 s (5 atoms, 256 k-points, light settings) to 25 s (10 atoms, 128 k-points, spin-polarised, light settings) on 4 vCPUs (AMD EPYC), summing to 2.1 min.", "Our DFT code, r²SCAN single point (10 atoms, 128 k-points, spin-polarised, light settings): 15 s on 16 vCPUs (AMD EPYC).", "Our DFT code, r²SCAN relaxation, 2 runs (5 atoms): 15 s (128 k-points, 7 steps) and 16 s (288 k-points, 6 steps) on 4 vCPUs (AMD EPYC).", "Our DFT code, r²SCAN relaxation (5 atoms, 800 k-points, 6 steps): 13 s on 16 vCPUs (AMD EPYC).", "Our DFT code, r²SCAN single point with band energies (5 atoms, 400 k-points, bands at 153 k-points): 18 s on 4 vCPUs (AMD EPYC).", "Our DFT code, r²SCAN single point with density of states (5 atoms, 147 k-points, 1,176-point k-mesh for the density of states): 11 s on 4 vCPUs (AMD EPYC).", "Our DFT code, r²SCAN+SOC single point with density of states (5 atoms, 147 k-points, 1,176-point k-mesh for the density of states): 15 s on 16 vCPUs (AMD EPYC).", "Together these used 25 vCPU-minutes."]}}